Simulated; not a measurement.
{"stack_from_the_bottom_up": "Ru(0001) | Ni2Si(010)", "subject": "The electrical resistance and the adhesion of a clean, sharp join of two conductors, as at the floor of a via in a chip's wiring.", "series": ["Sharp joins with Ru(0001) (what changes is the other conductor, and with it the match of the lattices)", "Sharp joins with Ni2Si(010) (what changes is the other conductor, and with it the match of the lattices)"], "method": {"structure": "Plane-wave PAW r²SCAN in our DFT code, at 0 K, with a smooth cutoff centred on 480 eV and no spin–orbit coupling. The slab has 139 atoms and 69 Å², with vacuum beyond it and a dipole correction. Its crystals share one plane lattice, at which each bulk was relaxed along the normal. Each lead's outer planes keep that bulk's spacing, and the upper ones move as one block. The rest was relaxed with 12 k-points in the plane and 0.2 eV of Gaussian smearing, without spin.", "search": "The learned potentials PET-MAD-XS and PET-MAD proposed forms, in 360 relaxations and short anneals. Those varied each crystal's translation and twin, and the number of each lead's atoms at its face (by whole formula units), which come from or go to its bulk. 2 of 2 independent searches ended within 0.01 J/m² of PET-MAD's lowest. r²SCAN relaxed 3 forms, and the lowest that kept both leads' crystals whole is given. The faces, their terminations and orientation, and the repeat were chosen, and not searched. The interfaces were kept sharp, so mixing and reaction weren't tried.", "resistance": "Landauer transmission at zero bias between two semi-infinite perfect crystals, from plane-wave PAW DFT in our DFT code, in r²SCAN, PBEsol and LAK (the meta-GGA of Lebeda, Aschebrock and Kümmel), all on one structure. The junction's potential comes from a slab of 254 atoms, with about 15 Å or more of each crystal, k-points that span 38 Å or more, a Gaussian smearing of 0.1 eV and no search for lower electronic states. Each crystal's potential comes from a bulk run of its own. The plane waves fade out smoothly around 480 eV in r²SCAN, 360 eV in PBEsol and 570 eV in LAK. The conductance per area, G, is averaged over the electrons' energies at 300 K, with the atoms at rest, and is summed over 72 inequivalent k-points in r²SCAN, on a fixed mesh of 14×10. With G₁ and G₂ the perfect crystals' ballistic conductances, the specific resistance is 1/G − (1/G₁ + 1/G₂)/2, a formula that takes the arriving electrons' directions to be randomised. 1 fΩ m² is 10⁻¹⁵ Ω m².", "adhesion": "The work of adhesion parts two materials. A bare lead is left with a perfect, pure face, for which any atoms come from or go to its bulk. Each half keeps the stack's plane lattice, and was shaken and relaxed by r²SCAN, with no search for reconstructions. The energies are single points with 26 k-points and 0.15 eV of smearing, extrapolated to none, each with a search for lower electronic states, which tries other magnetic orders in r²SCAN only. PBEsol and RPBE use r²SCAN's structures, scaled evenly to their own mean volume of the two leads."}, "checks_and_errors": {"resistance": "This method missed its lab check. On sharp joins of 27 pairs of elemental metals, the main method differed from the resistances measured in cold, mostly sputtered multilayers by a factor of 1.8 on average, with 16 too high, and several off by over threefold. A magnet counted by a quarter of the sum of its two spins' resistances. Without the 4 pairs that mix most in those samples the mean factor was 1.6. Where two pairs' measurements differ by over 75%, it ordered them rightly 83% of the time. Through a layer of h-BN it was many orders of magnitude under the one measurement, whose transferred sheet may not have been in clean contact. We found no usable measurement for a conducting liner, a residue or a compound's join. As a second code, SIESTA with TBtrans repeated 88 of our smaller junctions in PBEsol, on the same structures and by the same formula. Of those, 53 had a liner or residue, and 81 were drawn at random. It gave no result on 2 more. It hadn't finished 2 more. Our DFT code's whole resistance differed from SIESTA's by a median 1.9%, and by at most 17%.", "adhesion": "Works of adhesion missed our lab check, on 12 similar pairs, nearly all with Cu. Clean cells at 0 K differed from the measurements, most of which were made hot, by 99% of their size on average (10 too high).", "our_tests_of_these_stacks": "In 12 stacks, longer leads with refined k-points moved the resistance by under 4%, but by 9% through graphene. In eight, denser k-points moved the work by under 1%. Relaxing 4 Å more of each lead moved the work by up to 3%, and the resistance by up to 4% in six joins and by 5, 9 and 21% through three crystalline films. In 12 joins drawn at random, a search of twice the effort from another seed found a form over 0.01 J/m² lower once, by 0.02 J/m². Another orientation can change both values far more. ", "limits": "A real join is often rough, mixed or contaminated. A small repeat has no widely spaced misfit dislocations, and fixes the crystals' orientation and strain."}, "layers_in_r²SCAN": {"lower Ru": {"crystal": "hcp", "surface_cells": 11, "principal_strains_in_the_plane_percent": [1.4, -1.7], "strain_along_the_normal_percent": 0.1}, "upper Ni2Si": {"crystal": "δ phase", "axes_of_its_indices_A": [4.9, 3.7, 7.0], "surface_cells": 2, "principal_strains_in_the_plane_percent": [1.8, -1.3], "strain_along_the_normal_percent": -0.2, "least_angle_between_its_closest_rows_and_those_of_the_crystal_below_deg": 1}, "atoms_added_to_the_lower_and_the_upper_lead's_perfect_face": [0, 0]}, "resistance": {"by_method": {"r²SCAN": {"specific_resistance_fOhm_m2": 1.5, "conductance_per_fOhm_m2": 0.393, "perfect_crystal's_ballistic_conductance_per_fOhm_m2": {"lower Ru": 1.7, "upper Ni2Si": 0.668}, "percent_of_channels_reflected": {"lower Ru": 76.8, "upper Ni2Si": 41.1}, "percent_that_must_reflect_for_want_of_a_channel_at_the_same_wavevector_of_this_cell": {"lower Ru": 61.0, "upper Ni2Si": 0.0}, "change_in_the_resistance_on_every_other_k_point_percent": 0.1}, "PBEsol": {"specific_resistance_fOhm_m2": 1.5, "conductance_per_fOhm_m2": 0.3945, "perfect_crystal's_ballistic_conductance_per_fOhm_m2": {"lower Ru": 1.69, "upper Ni2Si": 0.673}, "percent_of_channels_reflected": {"lower Ru": 76.6, "upper Ni2Si": 41.4}, "percent_that_must_reflect_for_want_of_a_channel_at_the_same_wavevector_of_this_cell": {"lower Ru": 60.0, "upper Ni2Si": 0.0}, "change_in_the_resistance_on_every_other_k_point_percent": 0.1}, "LAK": {"specific_resistance_fOhm_m2": 1.53, "conductance_per_fOhm_m2": 0.3865, "perfect_crystal's_ballistic_conductance_per_fOhm_m2": {"lower Ru": 1.7, "upper Ni2Si": 0.655}, "percent_of_channels_reflected": {"lower Ru": 77.3, "upper Ni2Si": 41.0}, "percent_that_must_reflect_for_want_of_a_channel_at_the_same_wavevector_of_this_cell": {"lower Ru": 62.0, "upper Ni2Si": 0.0}, "change_in_the_resistance_on_every_other_k_point_percent": 0.1}}, "range_across_methods_as_percent_of_their_mean": 2.3, "what_it_adds_to_a_via_of_10_by_10_nm_in_r²SCAN_ohm": 15.0, "specific_resistance_if_the_join_scattered_every_electron_at_random_from_r²SCAN's_leads_fOhm_m2": 1.04}, "adhesion": {"lower Ru | upper Ni2Si": {"work_of_adhesion_J_m2": {"r²SCAN": 4.29, "PBEsol": 4.57, "RPBE": 3.52}, "work_functions_of_the_parted_faces_in_r²SCAN_eV": {"lower half": 4.97, "upper half": 4.99}}}, "the_last_work_in_two_codes_by_r²SCAN_on_the_relaxation's_k_points_J_m2": {"VASP": 4.3, "our DFT code": 4.29}, "with_copper_for_comparison": {"Cu(111) | Ru(0001)": {"specific_resistance_fOhm_m2": {"r²SCAN": 1.05, "PBEsol": 1.06, "LAK": 1.04}, "work_of_adhesion_J_m2": {"r²SCAN": 3.33, "PBEsol": 3.56, "RPBE": 2.57}}, "Cu(111) | Ni2Si(010)": {"specific_resistance_fOhm_m2": {"r²SCAN": 0.943, "PBEsol": 0.93, "LAK": 0.982}, "work_of_adhesion_J_m2": {"r²SCAN": 3.07, "PBEsol": 3.25, "RPBE": 2.3}}}, "bonds_and_charges_in_r²SCAN": {"lower Ru | upper Ni2Si": {"spacing_of_the_two_first_layers_A": 2.12, "their_ranges_of_heights_A": [0.2, 0.29], "pairs_of_the_two_materials": {"Ru-Si": {"shortest_A": 2.4, "within_3.07_A": {"per_nm2": 15.8, "mean_A": 2.56}}, "Ru-Ni": {"shortest_A": 2.43, "within_3.3_A": {"per_nm2": 34.6, "mean_A": 2.69}}}, "atoms_at_the_interface": {"lower Ru": {"Ru": {"atoms": 11, "mean_bader_charge_e": -0.09}}, "upper Ni2Si": {"Si": {"atoms": 4, "mean_bader_charge_e": 0.57}, "Ni": {"atoms": 8, "mean_bader_charge_e": -0.2}}}}, "the leads' deeper relaxed planes": {"lower Ru": {"Ru": {"atoms": 22, "mean_bader_charge_e": 0.01}}, "upper Ni2Si": {"Si": {"atoms": 12, "mean_bader_charge_e": 0.56}, "Ni": {"atoms": 24, "mean_bader_charge_e": -0.27}}}, "net_bader_charge_e_per_nm2": {"lower Ru": -1.2, "upper Ni2Si": 1.2}}, "structure": {"about": "The relaxed slab. Its first 22 atoms and its next 36 are perfect crystal, which the lower and the upper lead continue.", "cell_A": [[7.0818, 0.0, 0.0], [0.2555, 9.8001, 0.0], [0.0, 0.0, 35.0]], "atoms_A": [["Ru", 0.005, -0.002, 8.633], ["Ru", 6.513, 2.671, 8.633], ["Ru", 5.939, 5.343, 8.633], ["Ru", 5.365, 8.016, 8.633], ["Ru", 4.535, 0.889, 8.633], ["Ru", 3.961, 3.562, 8.633], ["Ru", 3.387, 6.234, 8.633], ["Ru", 2.813, 8.907, 8.633], ["Ru", 1.983, 1.78, 8.633], ["Ru", 1.409, 4.452, 8.633], ["Ru", 0.835, 7.125, 8.633], ["Ru", 1.292, 8.614, 6.5], ["Ru", 0.463, 1.487, 6.5], ["Ru", 6.97, 4.16, 6.5], ["Ru", 6.396, 6.832, 6.5], ["Ru", 5.822, 9.505, 6.5], ["Ru", 4.992, 2.378, 6.5], ["Ru", 4.418, 5.051, 6.5], ["Ru", 3.844, 7.723, 6.5], ["Ru", 3.015, 0.596, 6.5], ["Ru", 2.44, 3.269, 6.5], ["Ru", 1.866, 5.942, 6.5], ["Si", 4.069, 1.148, 24.523], ["Si", 4.197, 6.048, 24.523], ["Si", 6.167, 8.496, 24.523], ["Si", 6.039, 3.596, 24.523], ["Ni", 1.801, 1.945, 24.523], ["Ni", 1.929, 6.845, 24.523], ["Ni", 1.375, 9.297, 24.523], ["Ni", 1.248, 4.397, 24.523], ["Ni", 6.369, 1.327, 24.523], ["Ni", 6.497, 6.227, 24.523], ["Ni", 3.858, 8.677, 24.523], ["Ni", 3.73, 3.777, 24.523], ["Si", 2.615, 8.083, 26.369], ["Si", 2.487, 3.183, 26.369], ["Si", 0.517, 0.735, 26.369], ["Si", 0.644, 5.635, 26.369], ["Ni", 4.883, 7.286, 26.369], ["Ni", 4.755, 2.386, 26.369], ["Ni", 5.564, 9.734, 26.369], ["Ni", 5.436, 4.834, 26.369], ["Ni", 0.315, 7.904, 26.369], ["Ni", 0.187, 3.004, 26.369], ["Ni", 2.826, 0.554, 26.369], ["Ni", 2.953, 5.454, 26.369], ["Si", 4.069, 1.148, 28.214], ["Si", 4.197, 6.048, 28.214], ["Si", 6.167, 8.496, 28.214], ["Si", 6.039, 3.596, 28.214], ["Ni", 1.801, 1.945, 28.214], ["Ni", 1.929, 6.845, 28.214], ["Ni", 1.375, 9.297, 28.214], ["Ni", 1.248, 4.397, 28.214], ["Ni", 6.369, 1.327, 28.214], ["Ni", 6.497, 6.227, 28.214], ["Ni", 3.858, 8.677, 28.214], ["Ni", 3.73, 3.777, 28.214], ["Ru", 1.252, 8.595, 14.954], ["Ru", 0.454, 1.48, 14.997], ["Ru", 6.978, 4.227, 14.977], ["Ru", 6.429, 6.882, 14.933], ["Ru", 5.799, 9.516, 15.087], ["Ru", 4.981, 2.427, 15.129], ["Ru", 4.452, 5.065, 14.99], ["Ru", 3.819, 7.756, 14.966], ["Ru", 2.924, 0.567, 15.102], ["Ru", 2.417, 3.291, 15.0], ["Ru", 1.894, 5.903, 14.979], ["Ru", 7.07, 0.01, 12.928], ["Ru", 6.5, 2.664, 12.933], ["Ru", 5.941, 5.347, 12.862], ["Ru", 5.352, 8.032, 12.906], ["Ru", 4.514, 0.899, 12.932], ["Ru", 3.958, 3.551, 12.904], ["Ru", 3.398, 6.217, 12.894], ["Ru", 2.797, 8.91, 12.906], ["Ru", 1.987, 1.789, 12.909], ["Ru", 1.422, 4.429, 12.876], ["Ru", 0.85, 7.104, 12.868], ["Ru", 1.284, 8.618, 10.766], ["Ru", 0.461, 1.489, 10.774], ["Ru", 6.971, 4.151, 10.761], ["Ru", 6.392, 6.84, 10.753], ["Ru", 5.814, 9.515, 10.784], ["Ru", 4.993, 2.371, 10.78], ["Ru", 4.418, 5.045, 10.76], ["Ru", 3.841, 7.723, 10.761], ["Ru", 3.01, 0.594, 10.778], ["Ru", 2.441, 3.262, 10.754], ["Ru", 1.874, 5.934, 10.752], ["Si", 4.032, 1.319, 17.099], ["Si", 3.741, 6.279, 16.959], ["Si", 6.458, 8.265, 17.054], ["Si", 6.127, 3.441, 17.088], ["Ni", 1.787, 1.982, 17.174], ["Ni", 1.434, 6.933, 17.175], ["Ni", 1.589, 9.385, 17.248], ["Ni", 1.307, 4.438, 17.151], ["Ni", 6.334, 1.162, 17.189], ["Ni", 6.104, 5.763, 17.068], ["Ni", 4.117, 8.836, 17.184], ["Ni", 3.81, 3.803, 17.172], ["Si", 2.679, 8.05, 18.863], ["Si", 2.496, 3.236, 18.969], ["Si", 0.542, 0.72, 19.022], ["Si", 0.473, 5.657, 18.915], ["Ni", 4.943, 7.211, 18.855], ["Ni", 4.753, 2.341, 19.044], ["Ni", 5.569, 9.686, 19.04], ["Ni", 5.322, 4.746, 19.086], ["Ni", 0.357, 7.996, 19.092], ["Ni", 0.18, 2.968, 18.988], ["Ni", 2.867, 0.565, 19.008], ["Ni", 2.872, 5.542, 18.923], ["Si", 4.087, 1.082, 20.85], ["Si", 4.166, 6.077, 20.781], ["Si", 6.162, 8.495, 20.868], ["Si", 6.031, 3.569, 20.847], ["Ni", 1.83, 1.965, 20.834], ["Ni", 1.91, 6.865, 20.815], ["Ni", 1.423, 9.324, 20.906], ["Ni", 1.224, 4.422, 20.772], ["Ni", 6.386, 1.319, 20.853], ["Ni", 6.473, 6.228, 20.826], ["Ni", 3.855, 8.602, 20.774], ["Ni", 3.709, 3.807, 20.838], ["Si", 2.627, 8.072, 22.667], ["Si", 2.481, 3.209, 22.676], ["Si", 0.532, 0.764, 22.694], ["Si", 0.64, 5.621, 22.661], ["Ni", 4.879, 7.286, 22.667], ["Ni", 4.74, 2.389, 22.672], ["Ni", 5.577, 9.739, 22.689], ["Ni", 5.43, 4.838, 22.679], ["Ni", 0.322, 7.887, 22.69], ["Ni", 0.189, 3.023, 22.678], ["Ni", 2.832, 0.539, 22.683], ["Ni", 2.95, 5.477, 22.667]]}, "run_times": ["r²SCAN relaxation of a bulk crystal, in our DFT code, 2 runs (2 to 12 atoms): 8 to 43 s each on 8 vCPUs (AMD EPYC).", "r²SCAN relaxation of the bulk crystals on their common plane lattice, in our DFT code (12 atoms): 217 s on 16 vCPUs (Intel Xeon).", "search for the stack's forms with the learned potentials PET-MAD-XS and PET-MAD, 2 runs (139 atoms): 487 to 554 s each on 16 vCPUs (AMD EPYC).", "r²SCAN relaxation of the stack, in our DFT code, 3 runs (139 atoms): 477 to 867 s each on 16 vCPUs (AMD EPYC).", "r²SCAN single point, in our DFT code (139 atoms): 75 s on one H100.", "r²SCAN relaxation of one of the parted halves, in our DFT code, 2 runs (55 to 84 atoms): 83 to 269 s each on 16 vCPUs (AMD EPYC, Intel Xeon).", "r²SCAN single point, in our DFT code, 2 runs (55 to 84 atoms): 758 to 2,007 s each on 16 vCPUs (AMD EPYC, Intel Xeon).", "PBEsol relaxation of a bulk crystal, in our DFT code, 2 runs (2 to 12 atoms): 10 to 23 s each on 16 vCPUs (AMD EPYC).", "PBEsol single point, in our DFT code, 2 runs (55 to 84 atoms): 691 to 751 s each on 16 vCPUs (Intel Xeon).", "RPBE relaxation of a bulk crystal, in our DFT code, 2 runs (2 to 12 atoms): 13 to 22 s each on 16 vCPUs (AMD EPYC).", "RPBE single point, in our DFT code, 2 runs (55 to 84 atoms): 277 to 2,507 s each on 16 vCPUs (AMD EPYC, Intel Xeon).", "PBEsol single point, in our DFT code (139 atoms): 537 s on 32 vCPUs (AMD EPYC).", "RPBE single point, in our DFT code (139 atoms): 47 s on one H100.", "r²SCAN transmission in our DFT code (254 atoms): 170 s on one H100.", "PBEsol transmission in our DFT code (254 atoms): 122 s on one H100.", "LAK transmission in our DFT code (254 atoms): 292 s on one H100."]}